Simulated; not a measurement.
{"formula": "Nb4Ru5Ir", "space_group": "P-1", "property": "optical response and colour of a metal", "method": {"name": "r²SCAN", "program": "dft", "known_error": "In our tests on 21 metals, its reflectance near 633 nm missed the measured one by 4 percentage points in the median, but by 19 to 28 in copper, TiN and AuAl₂, and in an earlier test by 38 in VN."}, "notes": ["The spectrum is that of independent particles, without local fields or spin–orbit coupling. The free electrons' damping isn't calculated, but taken as 0.1 eV. The transitions between bands are smeared by 0.1 eV, and their lifetimes, which would smooth peaks and dips, are left out.", "A reflectance is a flat surface's at normal incidence, and the colour is that of its mirror reflection in daylight. They and ε are means over polarisations. The film is free-standing and has that mean ε, and the sunlight is AM1.5G. The sphere is far smaller than the wavelength, and a value for a range is a mean over photon energy.", "The lowest plasmon is taken as the first energy at which ε₁ rises through zero with an ε₂ under 2, or under 5 if that zero is sharp."], "structure": {"cell": {"a": 4.735, "b": 5.443, "c": 6.574, "alpha": 75.23, "beta": 72.07, "gamma": 78.26}, "sites": [["Nb", "2i", 0.1993, 0.8336, 0.6256], ["Nb", "2i", 0.3496, 0.6271, 0.1974], ["Ru", "1a", 0, 0, 0], ["Ru", "2i", 0.2456, 0.3304, 0.594], ["Ru", "2i", 0.393, 0.1067, 0.1986], ["Ir", "1c", 0, 0.5, 0]], "relaxed_in": "r²SCAN", "starting_structure": "a calculated one from the Alexandria database"}, "values": {"unscreened_plasma_energy_of_free_electrons_eV": 4.09, "least_unscreened_plasma_energy_over_polarisations_eV": 3.52, "polarisation_of_plasmon_and_onset": "in the direction in which the crystal conducts best", "lowest_plasmon_eV": null, "interband_onset_eV": null, "reflectance_percent": {"450 nm": 62, "550 nm": 61, "633 nm": 62, "650 nm": 62}, "permittivity_at_633_nm": {"ε1": 8.5, "ε2": 40}, "interband_ε2": {"0.5 eV": 70, "0.75 eV": 56, "1 eV": 43, "1.25 eV": 42, "1.5 eV": 41, "2 eV": 39, "3 eV": 32, "5 eV": 14}, "colour_CIELAB": {"L*": 82, "a*": 0, "b*": 0, "C*": 1}, "sunlight_absorbed_by_an_opaque_piece_percent": 37, "daylight_through_a_10_nm_film_percent": 10, "width_of_hyperbolic_range_eV": 0.0, "absorption_of_a_small_sphere_in_water_um2_per_um3": {"400 to 700 nm": 7.0, "700 to 1350 nm": 2.9}, "mean_interband_ε2_from_800_to_2500_nm": 48}, "ground_state": {"method": "r²SCAN", "program": "dft", "energy_above_hull_meV_per_atom": 55, "magnetic_order": "none"}, "notes_on_the_results": {"notes": ["The free electrons' plasma energy is 4.09 eV (4.8 at 4° from b, 3.8 nearly perpendicular to the bc plane and 3.5 nearly perpendicular to the ab plane). The plasmon is given for light polarised in the direction in which the crystal conducts best. That polarisation's ε₁ first rises through zero at 1.01 eV, but with an ε₂ of 44 that is too damped to count as a plasmon. That polarisation has no plasmon up to 24 eV.", "For light polarised in the direction in which the crystal conducts best, the ε₂ of the transitions between bands is already over 1 at 0.3 eV, the lowest energy that is looked at, so no onset is given.", "At 633 nm, depending on the polarisation, the reflectance runs from 61 to 63%, a contrast of 2 points.", "The absorption of a small sphere of it in water has no strong, clear peak between 0.5 and 5 eV, but rises to 30 μm² per μm³ by 5 eV. The sphere's plasmon needs ε₁ near −3.5 and a small ε₂.", "From 2.58 eV to 3.06 eV, ε₁ is negative for one polarisation and positive for another, and that is the widest of several such stretches. But to count as hyperbolic it has to be larger in size than ε₂ in both, and no such range is 0.05 eV wide. Within that stretch it comes nearest at 2.86 eV, where ε is −2.6 + 32i at 16° from c and 2.9 + 34i at 28° from a."]}, "run_times": {"this_property": ["r²SCAN single point with independent-particle optics (10 atoms, 420 k-points, 174 bands, k·p interpolation between the k-points): 2.2 min on 16 vCPUs (AMD EPYC)."]}}